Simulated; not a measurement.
{"formula": "Hf2ZrZn", "space_group": "P4/mmm", "property": "plasma frequency and Fermi velocity", "method": {"name": "r²SCAN", "program": "The DFT code and BoltzTraP2 26.3.1", "known_error": "In our tests on 28 metals, its plasma frequencies missed the measured ones by 13% in the median and were mostly too high, most of all in the magnets Fe and FeSn, at 1.7 and 2.6 times the measured."}, "notes": ["BoltzTraP2 interpolated the bands from 550 irreducible k-points. The sums over the Fermi surface are at 300 K, without spin–orbit coupling. The plasma frequency is Drude's, unscreened. All electrons are taken to have one mean free path λ, which isn't calculated. Correlations that make electrons heavier are left out."], "values": {"plasma_frequency_eV": 4.23, "rms_fermi_velocity_1e5_m_per_s": 3.92, "resistivity_times_mean_free_path_1e-16_ohm_m2": 11.4, "lowest_plasma_frequency_eV": 2.85, "highest_plasma_frequency_eV": 4.77, "resistivity_times_mean_free_path_along_best_axis_1e-16_ohm_m2": 9.18, "resistivity_times_mean_free_path_along_worst_axis_1e-16_ohm_m2": 22.0}, "structure": {"cell": {"a": 3.221, "c": 7.885}, "sites": [["Hf", "2g", 0, 0, 0.276], ["Zr", "1c", 0.5, 0.5, 0], ["Zn", "1d", 0.5, 0.5, 0.5]], "relaxed_in": "r²SCAN", "starting_structure": "a calculated one from the Alexandria database"}, "ground_state": {"method": "r²SCAN", "program": "dft", "energy_above_hull_meV_per_atom": 55, "magnetic_order": "none"}, "notes_on_the_results": {"notes": ["The plasma frequency is 4.77 eV in the ab plane and 2.85 along c, with a root mean square of 4.23. On their own k-mesh, these sums have 0.91 states per eV and atom at the Fermi level.", "The resistivity times λ is 9.18 × 10⁻¹⁶ Ω m² in the ab plane and 22.0 along c, with a harmonic mean of 11.4."]}, "run_times": {"this_property": ["r²SCAN single point with band energies, 5 runs (4 atoms, 576 k-points): from 14 s (bands at 93 k-points) to 27 s (bands at 320 k-points) on 4 vCPUs (Intel Xeon), summing to 1.8 min.", "BoltzTraP2, band interpolation and Boltzmann transport, 3 runs (4 atoms, 5 bands): from 4 s (93 irreducible k-points) to 6 s (550 irreducible k-points) on 4 vCPUs (AMD EPYC), summing to 14 s.", "Together these used 8.2 vCPU-minutes."]}}